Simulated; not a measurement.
{"formula": "CuPdF4", "space_group": "Pnc2", "property": "Bader charges", "method": {"name": "r²SCAN+U (U = 3 eV on Cu), with Bader's analysis of the density", "program": "our DFT code", "known_error": "In our tests on over 100 crystals, our DFT code's and VASP's mean charges of an element differed by 0.01 e in the median, and by about 0.3 e at most, in perchlorates, where our DFT code's match a calculation with all the electrons."}, "notes": ["A Bader charge is not an oxidation state: in a salt it's usually smaller, and in an alloy it also counts how the atoms share the space.", "Our own script averages the atoms' charges, and gives any maximum of the density on a bond between two like atoms of a non-metal or metalloid to those atoms.", "The remaining notes are on the crystal's structure and ground state.", "r²SCAN+U can choose the wrong magnetic order, or give one to a crystal that really has none.", "Where Cu is beyond divalent, the gap and the moments can be false: r²SCAN with a U gave both to LaCuO₃, whose films are paramagnetic metals (Wang et al., arXiv:2504.07369, 2025)."], "caution": "The crystal's structure or ground state is in some doubt; see the notes after the results.", "values": {"mean_charges_e": {"Cu": 1.47, "Pd": 1.34, "F": -0.7}, "mean_basin_volumes_Å3": {"Cu": 8.8, "Pd": 14.9, "F": 12.8}}, "structure": {"cell": {"a": 5.339, "b": 4.705, "c": 5.968}, "sites": [["Cu", "2a", 0, 0, 0], ["Pd", "2b", 0.5, 0, 0.2907], ["F", "4c", 0.1612, 0.2429, 0.2614], ["F", "4c", 0.2998, 0.7224, 0.5228]], "relaxed_in": "r²SCAN+U (U = 3 eV on Cu)", "starting_structure": "a calculated one from the Alexandria database"}, "ground_state": {"method": "r²SCAN+U", "program": "our DFT code", "energy_above_hull_meV_per_atom": 45, "magnetic_order": "antiferromagnetic"}, "notes_on_the_results": {"notes": ["The remaining notes are on the crystal's structure and ground state.", "In its magnetic order, a distortion strains the crystal by up to 0.6% and shifts atoms by up to 0.02 Å, which is averaged out in the structure that is given.", "The crystal has moments on Pd, which has no U, and in our tests on such compounds the gap in r²SCAN+U was typically a third of HSE06's."]}, "run_times": {"this_property": ["Our DFT code, r²SCAN+U single point with Bader charges (24 atoms, 128 k-points, spin-polarised): 54 s on 16 vCPUs (AMD EPYC)."]}}